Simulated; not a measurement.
{"formula": "Ba4Ag3Ge20", "space_group": "Pm-3n", "property": "sound speeds, the Debye temperature, and rough estimates of the thermal conductivity", "method": {"name": "Christoffel's equation for sound, starting from the crystal as relaxed in AM05", "program": "VASP 6.6.1", "in_general": "The elastic constants, from strained cells in the ground state's own method, give the speeds and the Debye temperature. Cahill's model gives the conductivity of a glass, and Slack's formula a rough one for the crystal, with no scattering calculated and the anharmonicity guessed from Poisson's ratio. In our test on 51 measured crystals, with r²SCAN's elastic constants, Slack's was typically off by a factor of 2.6, either way. The ground state's own program gives the stresses. Our own scripts fit the elastic constants to them, and apply the published formulas."}, "values": {"longitudinal_sound_speed_of_a_polycrystal_in_km/s": null, "shear_sound_speed_of_a_polycrystal_in_km/s": null, "Debye_mean_of_the_sound_speeds_in_km/s": null, "highest_sound_speed_in_any_direction_in_km/s": null, "lowest_sound_speed_in_any_direction_in_km/s": null, "acoustic_impedance_of_a_polycrystal_in_MRayl": null, "Debye_temperature_from_the_elastic_constants_in_K": null, "least_lattice_thermal_conductivity_at_300_K_by_Cahill's_model_in_W/(m_K)": null, "lattice_thermal_conductivity_at_300_K_by_Slack's_formula_in_W/(m_K)": null}, "structure": {"cell": {"a": 10.816}, "sites": [["Ba", "2a", 0, 0, 0], ["Ba", "6c", 0.25, 0, 0.5], ["Ag", "6d", 0.25, 0.5, 0], ["Ge", "16i", 0.183, 0.183, 0.183], ["Ge", "24k", 0, 0.1155, 0.308]], "relaxed_in": "AM05", "starting_structure": "a calculated one from the Materials Project"}, "notes_on_the_results": {"notes": ["Sound, from the elastic constants by VASP's AM05: not settled, since a strained cell's calculation failed."]}, "run_times": {"this_calculation": ["The learned potential PET-OMat, finite-difference Hessian to precondition DFT's relaxation (54 atoms): 18 s on 4 vCPUs (AMD EPYC).", "VASP, AM05 relaxation in a fixed cell for the elastic constants, unfinished (54 atoms, 6×6×6 k-mesh): 10 h on 32 vCPUs (AMD EPYC).", "Together these used 320 vCPU-hours."]}}